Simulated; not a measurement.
{"formula": "LiTlAl2Br8", "space_group": "P-3", "property": "spin–orbit splittings at the band edges", "method": {"name": "r²SCAN with spin–orbit coupling", "program": "dft", "known_error": "In our tests on 11 semiconductors with no atom heavier than tellurium, r²SCAN's split-off energies were typically 5% under the measured ones (in Carrier and Wei, arXiv:cond-mat/0403409), while its gaps are usually too narrow, and its spin splittings have had only one test against measurement (Sakano et al., arXiv:1205.3005)."}, "notes": ["The bands, and so the gap, were made self-consistent with spin–orbit coupling, with no atom moved.", "The crystal has an inversion, which with time reversal keeps every level twofold, so no band's spins are split.", "The ground state's gap with the coupling is from another run, whose band edges were sought in another way.", "Coordinates of k are in the reciprocal axes of the conventional cell.", "The remaining notes are on the crystal's structure and ground state.", "Without spin–orbit coupling, the gap in r²SCAN+rVV10 of a halide of Tl or Pb is typically about 10% too narrow.", "With spin–orbit coupling a gap in r²SCAN+rVV10 is usually too narrow, so it needn't be nearer the real one than the gap without."], "structure": {"cell": {"a": 6.579, "c": 9.374}, "sites": [["Li", "1a", 0, 0, 0], ["Tl", "1b", 0, 0, 0.5], ["Al", "2d", "1/3", "2/3", 0.2496], ["Br", "2d", "1/3", "2/3", 0.4952], ["Br", "6g", 0.0007, 0.3291, 0.1752]], "relaxed_in": "r²SCAN+rVV10", "starting_structure": "a calculated one from the Alexandria database"}, "values": {"r²SCAN_gap_without_the_coupling_eV": 4.92, "r²SCAN_gap_with_the_coupling_eV": 4.21, "valence_top_at": "M", "conduction_bottom_at": "near k = (0.28, −0.13, 0.43)", "valence_spin_splitting_meV": 0, "valence_spin_splitting_coefficient_α_eV_Å": 0, "conduction_spin_splitting_meV": 0, "conduction_spin_splitting_coefficient_α_eV_Å": 0}, "ground_state": {"method": "r²SCAN+rVV10", "program": "dft", "energy_above_hull_meV_per_atom": 5, "magnetic_order": "none"}, "notes_on_the_results": {"notes": ["Without the coupling, the conduction edge at A has three levels within 399 meV. With it, the second pair of levels there lies 1.02 eV higher than the first, and the third 1.39 eV higher. The closest fit to one threefold level has a split-off energy of 1.16 eV. That doesn't count as a value, since levels so far apart may be unrelated, and fit by chance.", "Without the coupling, the valence edge isn't a threefold level that lies clear of the other bands, so it gets no split-off energy."]}, "run_times": {"this_property": ["r²SCAN single point, 2 runs (12 atoms): 9 s (24 k-points) and 18 s (150 k-points) on 4 vCPUs (Intel Xeon).", "r²SCAN single point with band energies, 2 runs (12 atoms, 24 k-points): 20 s (bands at 39 k-points) and 20 s (bands at 33 k-points) on 4 vCPUs (Intel Xeon).", "r²SCAN+SOC single point with band energies (12 atoms, 24 k-points, with a search for the band edges over many further k-points): 16 s on 16 vCPUs (Intel Xeon).", "Together these used 8.7 vCPU-minutes."]}}